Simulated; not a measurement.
{"material": "amorphous Al₈₉Si₁₁ oxynitride with 45% N", "family": "amorphous high-κ oxides", "design": {"base": "Al", "second": "Si", "second_percent": 11, "third": null, "third_percent": 0, "fourth": null, "fourth_percent": 0, "nitrogen": 45}, "nominal_atomic_percent": {"Al": 39.22, "N": 25.17, "O": 30.76, "Si": 4.85}, "method": "One cell of this glass, which learned potentials quenched from the melt and DFT then relaxed. One cell's values scatter about the glass's. Springs kept the hot anions from pairing. So fast a quench leaves more disorder than a real glass has, and the composition may really crystallise or unmix. VASP then calculated the cells in r²SCAN+rVV10 at one k-point, without spin. A cell counts as relaxed if no force is over 0.15 eV/Å. A learned potential proposes how the ions follow a strain or a field, and directions in which it slides are pinned. That can leave one cell's modulus a fifth too high. The moduli are Voigt's averages, an upper bound. Neighbours are counted within 1.32 times the cation's usual distance to its three nearest anions, and their means are over the cations. The mean bond length averages each kind of bond's median. The formation energy is from the elements' crystals and molecules, whose runs had their own cutoff and k-meshes, with no correction. The electrons' responses are plain r²SCAN's. The spectrum is of independent electrons on a finer mesh, with the empty bands raised by HSE06's shift. Tauc's line is fitted where α is 30,000 to 200,000 per cm, and no gap is given where it ends well below the cells' lowest transitions. The index is at 633 nm, from ε∞ in a finite field, with that spectrum's dispersion.", "check_against_measurements": {"summary": "Against measurements on dense films and bulk glasses of oxides and oxynitrides, this method's mean error, and its root-mean-square error in a change, were: density 1% low and 5% (45 cases); Young's modulus 18% low and 21% (29 cases); index 1% high and 3% (34 cases); dielectric constant κ 3% low and 37% (76 cases); Tauc gap 13% low and 23% (31 cases, and 1 with no value). Over amorphous materials of all sorts, they were 1% high and 2% for 50 bond lengths, and 1% high and 13% for 53 coordination numbers. No formation energy or thermal conductivity was compared.", "properties": {"density": {"bar": "met", "least_change_taken_as_resolved": "12%"}, "Young's modulus": {"bar": "missed, with an error in a change of 21% (23% among films), against a bar of 11% and 64% for predicting no change", "least_change_taken_as_resolved": "26%"}, "refractive index": {"bar": "missed, with an error in a change of 4.1% among films, against a bar of 3.5% and 19% for predicting no change", "least_change_taken_as_resolved": "7%"}, "dielectric constant κ": {"bar": "missed, with an error in a change of 37% (45% among films), against a bar of 15% and 90% for predicting no change", "least_change_taken_as_resolved": "57%"}, "Tauc gap": {"bar": "missed, with an error in a change of 23%, against a bar of 9% and 39% for predicting no change", "least_change_taken_as_resolved": "26%"}, "mean bond length": {"bar": "missed, with an error in a change of 2.7% among films, against a bar of 2% and 22% for predicting no change", "least_change_taken_as_resolved": "4%"}, "mean coordination number": {"bar": "missed, with an error in a change of 13% (15% among films), against a bar of 10% and 69% for predicting no change", "least_change_taken_as_resolved": "17%"}}}, "atoms_in_the_cell": {"Al": 39, "N": 25, "O": 31, "Si": 5}, "density_g_per_cm3": 3.057, "youngs_modulus_gpa": 201.27, "mean_coordination": 4.205, "mean_bond_length_angstrom": 1.827, "formation_energy_ev_per_atom": -2.313, "bulk_modulus_gpa": 142.529, "shear_modulus_gpa": 79.576, "failures": [], "structure_from_the_learned_potential": {"cubic_cell_side_angstrom": 10.345, "positions_angstrom": {"Al": [[2.419, 9.691, 8.843], [9.026, 3.88, 6.015], [9.797, 9.196, 9.248], [1.512, 6.233, 5.885], [9.091, 1.234, 7.029], [8.926, 6.827, 5.105], [1.496, 3.154, 5.7], [5.744, 0.045, 0.801], [7.502, 0.368, 2.623], [5.116, 0.198, 7.983], [3.931, 6.843, 3.945], [3.071, 4.681, 9.4], [2.299, 0.33, 3.957], [4.103, 4.9, 1.765], [9.155, 7.897, 2.154], [2.112, 3.013, 2.615], [3.414, 1.74, 10.26], [4.726, 1.931, 2.905], [0.045, 0.298, 1.733], [4.221, 4.021, 4.824], [7.246, 8.343, 7.439], [2.669, 7.05, 8.651], [8.121, 5.509, 0.509], [0.511, 9.082, 6.29], [5.725, 5.803, 8.559], [1.064, 5.309, 0.646], [7.359, 3.697, 8.194], [6.246, 5.606, 6.037], [8.401, 1.195, 10.12], [9.581, 2.944, 2.087], [10.34, 4.748, 8.696], [0.816, 5.811, 3.136], [6.374, 1.79, 5.687], [8.367, 4.814, 3.547], [1.538, 8.486, 1.191], [5.229, 9.695, 4.037], [4.353, 3.166, 7.393], [9.988, 1.652, 4.488], [4.311, 7.476, 0.382]], "N": [[3.705, 9.535, 7.559], [7.879, 5.334, 5.274], [1.941, 0.886, 9.595], [1.47, 1.998, 4.131], [2.758, 8.367, 10.164], [6.283, 1.682, 1.874], [3.121, 3.696, 6.198], [10.132, 8.987, 0.824], [4.356, 8.357, 4.836], [7.771, 2.469, 6.702], [1.541, 5.647, 9.027], [9.524, 10.314, 5.656], [7.59, 10.095, 0.607], [6.814, 0.264, 4.596], [0.677, 4.171, 2.239], [2.676, 7.204, 6.831], [8.306, 8.188, 8.911], [10.011, 1.815, 0.628], [9.525, 0.721, 8.728], [3.337, 1.99, 1.696], [4.208, 6.164, 9.416], [9.42, 6.447, 3.336], [5.769, 4.369, 7.378], [7.994, 4.109, 1.823], [9.216, 1.15, 2.897]], "O": [[8.406, 9.043, 3.32], [7.316, 2.654, 9.888], [1.566, 9.831, 2.509], [5.656, 9.545, 2.352], [4.984, 5.626, 4.769], [7.896, 8.202, 5.712], [9.162, 3.339, 4.21], [0.825, 9.035, 8.08], [7.088, 5.226, 9.499], [2.728, 4.596, 0.763], [8.925, 4.546, 7.719], [0.673, 3.15, 8.805], [2.003, 9.544, 5.414], [4.239, 6.671, 2.095], [5.461, 4.14, 1.078], [2.17, 6.348, 4.193], [0.543, 4.743, 5.729], [5.768, 8.407, 10.291], [3.465, 4.135, 3.239], [1.256, 6.789, 1.681], [4.034, 0.646, 3.988], [3.734, 3.097, 9.058], [6.671, 9.955, 7.54], [5.092, 1.636, 6.957], [0.07, 7.399, 5.875], [9.739, 5.276, 10.307], [7.865, 7.238, 1.073], [4.819, 0.66, 9.757], [10.329, 2.351, 6.272], [6.211, 6.939, 7.264], [5.474, 2.808, 4.426]], "Si": [[3.347, 8.625, 6.191], [7.425, 8.48, 10.316], [8.166, 9.618, 4.877], [0.5, 1.701, 9.463], [6.714, 3.147, 1.115]]}}, "structure_relaxed_by_dft": {"cubic_cell_side_angstrom": 10.346, "positions_angstrom": {"Al": [[2.423, 9.69, 8.836], [9.037, 3.881, 6.013], [9.801, 9.198, 9.251], [1.503, 6.241, 5.885], [9.094, 1.246, 7.031], [8.927, 6.833, 5.106], [1.496, 3.156, 5.686], [5.748, 0.053, 0.797], [7.498, 0.361, 2.618], [5.124, 0.203, 7.984], [3.925, 6.844, 3.944], [3.073, 4.678, 9.411], [2.298, 0.323, 3.96], [4.095, 4.896, 1.765], [9.157, 7.894, 2.156], [2.114, 3.014, 2.605], [3.418, 1.74, 10.258], [4.728, 1.926, 2.905], [0.036, 0.29, 1.739], [4.225, 4.023, 4.819], [7.246, 8.342, 7.444], [2.672, 7.036, 8.658], [8.121, 5.508, 0.505], [0.509, 9.086, 6.296], [5.724, 5.803, 8.562], [1.059, 5.299, 0.647], [7.361, 3.705, 8.19], [6.246, 5.616, 6.034], [8.402, 1.202, 10.12], [9.585, 2.934, 2.103], [10.343, 4.747, 8.7], [0.818, 5.812, 3.133], [6.373, 1.794, 5.686], [8.374, 4.814, 3.547], [1.54, 8.481, 1.185], [5.228, 9.694, 4.036], [4.352, 3.165, 7.395], [9.983, 1.647, 4.491], [4.31, 7.48, 0.384]], "N": [[3.707, 9.553, 7.55], [7.881, 5.336, 5.272], [1.947, 0.885, 9.59], [1.467, 1.995, 4.123], [2.755, 8.362, 10.149], [6.285, 1.683, 1.869], [3.119, 3.688, 6.194], [10.133, 8.985, 0.819], [4.349, 8.358, 4.833], [7.775, 2.476, 6.697], [1.54, 5.645, 9.042], [9.521, 10.322, 5.654], [7.593, 10.099, 0.6], [6.81, 0.268, 4.597], [0.673, 4.171, 2.246], [2.674, 7.202, 6.837], [8.317, 8.179, 8.911], [10.015, 1.81, 0.635], [9.527, 0.719, 8.729], [3.343, 1.99, 1.694], [4.208, 6.157, 9.429], [9.42, 6.448, 3.337], [5.768, 4.371, 7.37], [7.999, 4.105, 1.826], [9.209, 1.147, 2.901]], "O": [[8.395, 9.041, 3.318], [7.322, 2.66, 9.889], [1.558, 9.823, 2.512], [5.662, 9.558, 2.352], [4.985, 5.63, 4.765], [7.898, 8.206, 5.72], [9.157, 3.336, 4.211], [0.824, 9.046, 8.081], [7.089, 5.222, 9.492], [2.717, 4.583, 0.77], [8.931, 4.544, 7.716], [0.665, 3.146, 8.815], [1.994, 9.545, 5.412], [4.235, 6.67, 2.097], [5.47, 4.159, 1.087], [2.167, 6.352, 4.196], [0.538, 4.748, 5.725], [5.772, 8.401, 10.293], [3.459, 4.132, 3.241], [1.257, 6.786, 1.677], [4.033, 0.645, 3.987], [3.734, 3.098, 9.06], [6.681, 9.956, 7.548], [5.103, 1.641, 6.96], [0.068, 7.406, 5.876], [9.738, 5.26, 10.314], [7.868, 7.236, 1.073], [4.823, 0.66, 9.753], [10.333, 2.355, 6.268], [6.208, 6.942, 7.269], [5.474, 2.806, 4.424]], "Si": [[3.346, 8.625, 6.193], [7.429, 8.481, 10.313], [8.161, 9.621, 4.88], [0.503, 1.695, 9.469], [6.715, 3.152, 1.121]]}}, "run_times": ["melt and quench on the learned potential PET-MAD-S 1.6 (with VASP's single points, to correct its pressure), 6 runs (100 to 102 atoms): 7,725 to 9,375 s each on 4 vCPUs (AMD EPYC).", "r²SCAN+rVV10 relaxation in VASP, 6 runs (100 to 102 atoms): 278 to 543 s each on 16 vCPUs (AMD EPYC).", "r²SCAN response to a field in VASP, 4 runs (100 to 102 atoms): 643 to 919 s each on 16 vCPUs (AMD EPYC).", "r²SCAN+rVV10 force constants in VASP, 4 runs (100 to 102 atoms): 353 to 918 s each on 16 vCPUs (AMD EPYC).", "r²SCAN+rVV10 elastic constants in VASP, 6 runs (100 to 102 atoms): 479 to 974 s each on 16 vCPUs (AMD EPYC, Intel Xeon).", "HSE06 levels in VASP, 4 runs (100 to 102 atoms): 74 to 108 s each on 16 vCPUs (AMD EPYC, Intel Xeon).", "r²SCAN optical spectrum in VASP, 4 runs (100 to 102 atoms): 295 to 446 s each on 16 vCPUs (AMD EPYC, Intel Xeon)."]}